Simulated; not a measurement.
{"formula": "La5Sn2Ge", "space_group": "Pbam", "property": "plasma frequency and Fermi velocity", "method": {"name": "r²SCAN", "program": "The DFT code and BoltzTraP2 26.3.1", "known_error": "In our tests on 28 metals, its plasma frequencies missed the measured ones by 13% in the median and were mostly too high, most of all in the magnets Fe and FeSn, at 1.7 and 2.6 times the measured."}, "notes": ["BoltzTraP2 interpolated the bands from 480 irreducible k-points. The sums over the Fermi surface are at 300 K, without spin–orbit coupling. The plasma frequency is Drude's, unscreened. All electrons are taken to have one mean free path λ, which isn't calculated. Correlations that make electrons heavier are left out.", "These are the figures of the magnetic order that is given, and can change much with that order.", "The remaining notes are on the crystal's structure and ground state.", "r²SCAN can give a metal moments that are too large, or that the real one lacks, and can choose the wrong order."], "caution": "The crystal's structure or ground state is in some doubt; see the notes after the results.", "structure": {"cell": {"a": 8.533, "b": 13.103, "c": 4.8}, "sites": [["La", "2a", 0, 0, 0], ["La", "4g", 0.1466, 0.2918, 0], ["La", "4h", 0.1986, 0.5687, 0.5], ["Sn", "4h", 0.0768, 0.8286, 0.5], ["Ge", "2c", 0, 0.5, 0]], "relaxed_in": "r²SCAN", "starting_structure": "a calculated one from the Alexandria database"}, "values": {"plasma_frequency_eV": 1.45, "rms_fermi_velocity_1e5_m_per_s": 2.25, "resistivity_times_mean_free_path_1e-16_ohm_m2": 58.9, "lowest_plasma_frequency_eV": 1.05, "highest_plasma_frequency_eV": 1.64, "resistivity_times_mean_free_path_along_best_axis_1e-16_ohm_m2": 47.8, "resistivity_times_mean_free_path_along_worst_axis_1e-16_ohm_m2": 98.9, "spin_polarisation_of_current_percent": 28}, "ground_state": {"method": "r²SCAN", "program": "dft", "energy_above_hull_meV_per_atom": 20, "magnetic_order": "ferromagnetic", "kind_of_order_is_decided_in_this_method": false}, "notes_on_the_results": {"notes": ["The plasma frequency is 1.64 eV along a, 1.57 along c and 1.05 along b, with a root mean square of 1.45.", "The resistivity times λ is 47.8 × 10⁻¹⁶ Ω m² along a, 50.2 along c and 98.9 along b, with a harmonic mean of 58.9.", "The mean plasma frequency is 1.16 eV for the majority spin and 0.87 eV for the minority spin, which add in squares. In these sums the two spins have 0.39 and 0.14 states per eV and atom, with root-mean-square velocities of 2.09 and 2.65 × 10⁵ m/s. With one relaxation time, the current's spin polarisation is 28%, in favour of the majority spin.", "The remaining notes are on the crystal's structure and ground state.", "The crystal lies 20 meV per atom above another structure of this formula, one built by analogy with a form of La₅TcSn₂, in space group Pnma.", "The magnetic order is undecided, since the lowest states are too close to rank with confidence."]}, "run_times": {"this_property": ["r²SCAN single point with band energies, 7 runs (16 atoms, 160 k-points, spin-polarised): from 80 s (bands at 36 k-points) to 2.8 min (bands at 320 k-points) on 16 vCPUs (AMD EPYC), summing to 14 min.", "BoltzTraP2, band interpolation and Boltzmann transport, 4 runs (16 atoms, 23 bands): from 2 s (36 irreducible k-points) to 5 s (480 irreducible k-points) on 4 vCPUs (Intel Xeon), summing to 13 s.", "Together these used 3.8 vCPU-hours."]}}